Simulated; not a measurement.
{"formula": "LaY7O12", "space_group": "C2/c", "property": "point defect", "of": {"defect": "interstitial O"}, "method": {"name": "HSE06 supercell at one k-point, with the atoms held where r²SCAN left them after a search in PBEsol, and corrected for its size", "program": "VASP 6.6.1, with our DFT code for the band gap and the permittivities, and pydefect 0.10.1 for the correction", "known_error": "This sort of defect wasn't checked systematically, but donors' levels deeper than 0.1 eV were 0.3 eV from measured ones on average, and anion vacancies' 0.5 eV."}, "notes": ["Charges from +2 to −2 were calculated, in a supercell of 80 atoms whose images lie 10.7 Å apart. There, at one mean-value k-point, away from Γ, VASP relaxed 16 defect structures with PBEsol, and then, with r²SCAN, the best at each charge that the defect held. A relaxation stops, often at its first step in the second functional, once it is predicted to gain under 4 meV more in the first or 8 meV in the second, and that gain is counted. One that runs out of steps may have up to 50 meV left. The size correction (after Kumagai and Oba) uses a static permittivity of 13.7 to 13.8 by axis.", "Each charge's spin was chosen in PBEsol, at a k-point that splits degenerate levels, so a higher one may be the true one. Only its likeliest places were calculated, so a lower one may have been missed. Only the nearest neighbours are listed, so longer bonds may be left out.", "The remaining notes are on the crystal's structure and ground state.", "The gap in r²SCAN is typically 20 to 30% too narrow, by our tests."], "caution": "Some of these results are doubtful; see the notes after them.", "structure": {"cell": {"a": 15.083, "b": 10.706, "c": 10.697, "beta": 134.75}, "sites": [["La", "4a", 0, 0, 0], ["Y", "4b", 0, 0.5, 0], ["Y", "4e", 0, 0.2235, 0.25], ["Y", "4e", 0, 0.7151, 0.25], ["Y", "8f", 0.2194, 0.2513, 0.721], ["Y", "8f", 0.2463, 0.4982, 0.5269], ["O", "8f", 0.0967, 0.3718, 0.4577], ["O", "8f", 0.1067, 0.1333, 0.7555], ["O", "8f", 0.1278, 0.3584, 0.0296], ["O", "8f", 0.1333, 0.1453, 0.2381], ["O", "8f", 0.1407, 0.404, 0.7699], ["O", "8f", 0.1463, 0.107, 0.5146]], "relaxed_in": "r²SCAN", "starting_structure": "an ordered model of a disordered alloy, made by putting other elements into a structure from the Materials Project or the Crystallography Open Database and relaxing it with the learned potential PET-OMat"}, "values": {"host_band_gap_eV": 5.57, "stable_charges": [1, 0, -2], "transition_levels": [{"charges": "+1/0", "above_valence_band_eV": 0.49, "below_conduction_band_eV": 5.08}, {"charges": "0/-2", "above_valence_band_eV": 1.96, "below_conduction_band_eV": 3.61}]}, "ground_state": {"method": "r²SCAN", "program": "our DFT code", "energy_above_hull_meV_per_atom": 13, "magnetic_order": "none"}, "notes_on_the_results": {"notes": ["VASP then ran HSE06 on four of the defect's structures and on the perfect cell, with the atoms held. Those are the states that were stable in r²SCAN or might become so, and the hybrid hasn't tested any other charge. The valence-band top is the perfect cell's highest level, moved by r²SCAN's step from its k-point to the true top, and the gap of 5.6 eV is HSE06's by our DFT code.", "As the Fermi level rises through the gap, the defect's charge goes from +1 to 0, then −2. (+1/0) lies 0.49 eV above the valence-band top and 5.08 eV below the conduction-band bottom. (0/−2) lies 1.96 eV above the valence-band top and 3.61 eV below the conduction-band bottom. It takes more than one electron at once (negative U), and there the charge −1 lies 0.34 eV higher.", "Counting from the valence-band top, the study from r²SCAN's energies, in the same gap, has (+1/0) at 0.80 eV; (0/−2) at 1.87 eV.", "At a charge of −2, it has 3 Y at 2.22 Å, 1 La at 2.33 Å and 3 O at 2.60 to 2.65 Å. At a charge of 0, it has 1 O at 1.51 Å. At a charge of +1, with one unpaired electron and 77% of the atoms' spin on three O, it has 1 O at 1.44 Å.", "At a charge of +1, HSE06 leaves a force of 2.1 eV/Å, net of any in the perfect cell, on an atom, so that state might gain up to some tenths of an eV by relaxing.", "Much of the conduction-band bottom lies on La, whose 4f levels r²SCAN misplaces, so the defect's levels are less sure than usual.", "HSE06 often makes so wide a gap too narrow, by a few tenths of an eV or, in the widest, by over 2 eV, so levels may lie further from one edge or both than is given, and one just inside the true gap may be missed."]}, "run_times": {"this_property": ["Our DFT code, r²SCAN single point (40 atoms, 24 k-points): 9 s on 16 vCPUs (AMD EPYC).", "Our DFT code, HSE06 single point with band energies (40 atoms, 2×2×2 k-mesh, bands at 3 k-points): 4.6 min on 16 vCPUs (AMD EPYC).", "Our DFT code, r²SCAN single point with band energies (40 atoms, 32 k-points, bands at 4 k-points): 17 s on 16 vCPUs (AMD EPYC).", "Our DFT code, r²SCAN DFPT Γ-point phonons, permittivity and Born charges with their ground state (40 atoms, 24 k-points, further k-points of its own for the field's response): 3.0 min on 16 vCPUs (AMD EPYC).", "pydefect, finite-size charge corrections, 17 runs: 2 to 3 s each on 4 vCPUs, summing to 37 s.", "Its runs, timed or not, include those on the perfect crystal, and the semilocal search for the defect's structures."]}}